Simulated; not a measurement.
{"formula": "Sr2CaAs2", "space_group": "Ibam", "property": "electronic permittivity and Born charges", "method": {"name": "HSE06 perturbation theory, with the ions held, on the structure from r²SCAN+rVV10", "program": "dft", "known_error": "In our tests of HSE06 on 19 crystals without moments, the electronic permittivity was typically 2% from the measured one, and at worst 35% too low."}, "notes": ["The indices and the reflectance, at normal incidence, hold well below the gap and above the vibrations, and the polarisability is by Clausius and Mossotti's relation. A single permittivity is a mean over directions, and the single index and the reflectance follow from the mean electronic permittivity. The principal indices are listed lowest first, and the birefringence is their spread.", "Tensors have x along a and y in the plane of a and b, and a Born tensor is that of the atom at its site's listed position, with a row for each direction of the field.", "The structure's stability wasn't tested in HSE06.", "The remaining notes are on the crystal's structure and ground state.", "The gap in r²SCAN+rVV10 is typically 20 to 30% too narrow, by our tests."], "caution": "Some of these results are doubtful; see the notes after them.", "values": {"electronic_permittivity": 6.86, "refractive_index": 2.62, "principal_refractive_indices": [2.546, 2.634, 2.677], "birefringence": 0.131, "reflectance_below_the_gap": 0.2, "electronic_polarisability_Å3_per_formula_unit": 25.1, "electronic_permittivity_tensor": [[6.94, 0, 0], [0, 6.48, 0], [0, 0, 7.17]], "born_charges_e": [{"site": "Sr", "mean": 2.26, "tensor": [[2.15, 0.08, 0], [0.01, 2.34, 0], [0, 0, 2.31]]}, {"site": "Ca", "mean": 1.59, "tensor": [[2.06, 0, 0], [0, 1.05, 0], [0, 0, 1.66]]}, {"site": "As", "mean": -3.06, "tensor": [[-3.18, -0.38, 0], [-0.16, -2.87, 0], [0, 0, -3.14]]}]}, "structure": {"cell": {"a": 7.843, "b": 12.168, "c": 6.66}, "sites": [["Sr", "8j", 0.1412, 0.3538, 0], ["Ca", "4a", 0, 0, 0.25], ["As", "8j", 0.2485, 0.1109, 0]], "relaxed_in": "r²SCAN+rVV10", "starting_structure": "a calculated one from the Alexandria database"}, "ground_state": {"method": "r²SCAN+rVV10", "program": "dft", "energy_above_hull_meV_per_atom": 56, "magnetic_order": "none"}, "notes_on_the_results": {"notes": ["Those differ slightly, which adds to the error of any difference between the runs, and can by itself fail a check.", "The field's first k-mesh was too coarse, so HSE06's response is from a finer one.", "Where the gap without exact exchange is narrow or closed, as it is here, HSE06's electronic permittivity can be far off.", "The remaining notes are on the crystal's structure and ground state.", "Learned potentials relaxed some other structures of this formula and put them higher, and DFT didn't calculate them, so one may still be lower."]}, "run_times": {"this_property": ["HSE06 single point (10 atoms, 16 k-points): 12 s on 16 vCPUs (AMD EPYC).", "HSE06 DFPT permittivity and Born charges with their ground state (10 atoms, 16 k-points): 15 min on 16 vCPUs (AMD EPYC).", "r²SCAN DFPT permittivity and Born charges with their ground state (10 atoms, 16 k-points): 2.6 min on 4 vCPUs (AMD EPYC).", "r²SCAN DFPT permittivity and Born charges with their ground state (10 atoms, 48 k-points, further k-points of its own for the field's response): 40 s on 16 vCPUs (AMD EPYC).", "HSE06 DFPT permittivity and Born charges with their ground state (10 atoms, 75 k-points, further k-points of its own for the field's response): 1.7 min on 32 vCPUs (AMD EPYC).", "Together these used 5.4 vCPU-hours."]}}